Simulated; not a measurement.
{"formula": "GeSi", "crystal": "ordered SiGe", "space_group": "F-43m", "property": "how much a point defect lowers the lattice thermal conductivity", "of": {"defect": "Y on Si's site", "site": "4c (0.25, 0.25, 0.25)", "charge": 1, "unpaired_electrons": 0, "guest's_distance_from_that_site_in_r²SCAN_Å": 0.86, "masses_amu": {"Y": 88.9, "Si": 28.1}, "1e20_per_cm3_as_percent_of_the_atoms": 0.21}, "series": ["Defects on Si's site in ordered SiGe, at a charge of +1, as scatterers of heat", "Y on Si's site in ordered SiGe, at each charge, as a scatterer of heat", "Y on Si's site in different crystals, at a charge of +1, as a scatterer of heat"], "method": {"programs": "VASP 6.6.1 for the forces, phono3py 4.13 for three-phonon scattering and the Boltzmann equation, FourPhonon 1.3 for four-phonon scattering, and our own scripts for the sum over the three lowest branches, isotope scattering (by Tamura's formula), relaxations, force constants and T-matrix", "steps": ["The defect's spin and starting structure were taken from a separate search of ours in VASP, among several structures. By that search's energies in r²SCAN, set against HSE06's band edges, this is its stable charge for Fermi levels from 0 to 0.3 eV above the valence-band top, in a gap of 1.09 eV.", "It was relaxed in r²SCAN in supercells of 64 and 216 sites, and from r²SCAN's structure in HSE06 and in PBEsol in 64, each at that method's own lattice constants, in a uniform background charge. Since one k-point can distort a defect in the small supercell, r²SCAN relaxed it there with 4 symmetric ones, and the force that one alone then leaves was taken out of the other two methods' relaxations. Its distances and stretching constants are given for the large supercell in r²SCAN, and for the small one in the other two.", "In each of those, force constants were calculated for the guest and its first neighbours, and for any far-moved or spin-bearing atoms and their neighbours, by moves of ±0.02 Å, with symmetry used for equivalent atoms. In r²SCAN's small supercell that was done for the nearest 19 atoms, out to about the second neighbours, and every method takes the outer ones' part from there. HSE06 and PBEsol take the change from the small supercell to the large one from r²SCAN. Further out, to about 11 Å, the change in the force constants comes from the defect's strain and the pure crystal's third-order constants.", "Each phonon's rate of scattering is the T-matrix's, which holds to all orders for one defect in an endless crystal (after Mingo and others, 2010). It's averaged over the defect's orientations, multiplied by the concentration, and added to the phonon's other rates. A rate that is given for a frequency is a weighted mean over the phonons within about 12% of it, each scaled to it as the fourth power (or within about 20% and as the square, for the pure crystal's). So near a sharp resonance it can be far from the rate at that very frequency. Mass and bonds interfere, so their separate parts don't add up to the whole. A resonance here is a frequency at which one scattering channel's phase shift rises through an odd multiple of π/2, where that channel scatters as strongly as it can. It may be sharp or very broad, and is counted only if the shift goes on by at least 0.1π before it falls back. The shifts are found with the crystal's spectrum smoothed over about 0.2% of its highest frequency, so a resonance that needs a sharper feature of that spectrum, such as a flat band's edge, isn't counted. In 200 tests on coarser grids of frequencies and wavevectors, 96% gave the same result within 3%. In the others the lowest resonance moved by up to 60%, or was found on only one grid.", "The pure crystal was relaxed in each method, at 0 K and with no thermal expansion. HSE06's was relaxed in r²SCAN with the hybrid's change in the forces and stress added, as found in a supercell of 64 atoms.", "Its harmonic force constants come from moving each atom by ±0.02 Å, in r²SCAN in a supercell of 216 atoms. HSE06's and PBEsol's are those, plus the method's own difference from r²SCAN in 64 atoms. Each supercell has one k-point, away from Γ, and a cutoff of 420 eV. The host's Ge has its d shell in the PAW core. The dipoles' long-range part has VASP's Born charges in PBEsol, and the electronic permittivity in r²SCAN from our DFT code.", "Its third- and fourth-order constants were fitted to the forces in small, randomly shaken supercells, in r²SCAN and in PBEsol. HSE06 has no fit of its own. It takes r²SCAN's, with the third order multiplied by 1.01, the ratio of the two methods' cubic forces in one shaken supercell.", "The conductivity is the lattice's alone, with three-phonon, four-phonon and natural isotope scattering, and is a mean over directions unless one is named. Relaxation times were summed over a mesh of 29,791 wavevectors, except in the three lowest branches, which our own script summed over 6,000 distinct ones that crowd towards Γ. There the three- and four-phonon rates are interpolated, with the three-phonon ones near Γ calculated on meshes two and four times as fine. For longer waves than were calculated, both are taken to fall as the square of the frequency. What the full solution of the Boltzmann equation adds to the relaxation times' result was taken from a mesh of 9,261 wavevectors, and the tunnelling between branches was added."], "known_error": "This method missed our pass mark against measurements at 300 K. For 11 impurities that give few free carriers, r²SCAN's added thermal resistivity is typically off by a factor of 1.6, either way, where the mark was 1.5. The worst three are off by 2.5 to 3, and the conductivity itself typically by 22%. Of 21 pairs of their samples that differ clearly, 15 are in the right order. A twelfth impurity gave no result. It's much worse for dopants that give free carriers. For five in Si, 3C-SiC and GaN, the measured added resistivity is typically four times r²SCAN's, and can be far more, probably because the carriers' own scattering is left out. So these values aren't those of a crystal with that many free carriers. The change in the force constants is cut off beyond the nearest atoms, in every method alike. Against r²SCAN's own forces for a frozen sound wave, on ten dopants, that put the bonds' part of the scattering off by about 10% in the middle of the acoustic band, and by a typical factor of 1.5 (2.7 at worst) at the lowest frequencies tested, either way. Against published calculations of 12 defects, r²SCAN's added resistivity is within 40% for nine. For three shallow dopants it's about two to four times smaller than theirs, which we haven't explained."}, "results": {"r²SCAN": {"mean_conductivity_at_300_K_without_free_carriers_W_per_m_K": {"pure": 128, "1e17 per cm³": 126, "1e18 per cm³": 116, "1e19 per cm³": 77.4, "1e20 per cm³": 32.6, "1e21 per cm³": 12.3}, "defects_per_cm3_that_lower_it_by": {"a tenth": 1e+18, "half": 1.8e+19}, "with_1e20_defects_per_cm3": {"fall_at_300_K_percent": 75, "added_thermal_resistivity_at_300_K_m_K_per_kW": 23, "conductivity_at_300_K_with_part_of_the_scattering_W_per_m_K": {"the change of mass alone": 76.3, "the change of the bonds alone": 36.1}, "other_conductivities_W_per_m_K": {"at 200 K": {"pure": 194, "with_defects": 45.6}, "at 400 K": {"pure": 95.0, "with_defects": 26.8}, "at 600 K": {"pure": 61.1, "with_defects": 20.7}, "with boundaries that limit free paths to 20 nm, at 300 K": {"pure": 10.5, "with_defects": 6.5}, "with boundaries that limit free paths to 100 nm, at 300 K": {"pure": 29.5, "with_defects": 11.4}, "with boundaries that limit free paths to 1000 nm, at 300 K": {"pure": 73.1, "with_defects": 17.1}}, "below_which_half_of_the_heat_is_carried_by_relaxation_times_at_300_K": {"frequency_THz": {"pure": 2.1}, "free_path_nm": {"pure": 780}}, "mean_scattering_rates_of_phonons_at_300_K_per_ns": {"0.5 THz": {"by_the_defects": 0.079, "by_their_mass_alone": 0.007, "by_their_bonds_alone": 0.069, "in_the_pure_crystal": 0.74}, "1 THz": {"by_the_defects": 1.8, "by_their_mass_alone": 0.13, "by_their_bonds_alone": 1.2, "in_the_pure_crystal": 1.9}, "1.5 THz": {"by_the_defects": 220, "by_their_mass_alone": 0.89, "by_their_bonds_alone": 27, "in_the_pure_crystal": 2.6}, "2 THz": {"by_the_defects": 90, "by_their_mass_alone": 5.3, "by_their_bonds_alone": 100, "in_the_pure_crystal": 4.0}, "3 THz": {"by_the_defects": 130, "by_their_mass_alone": 36, "by_their_bonds_alone": 130, "in_the_pure_crystal": 22}, "4 THz": {"by_the_defects": 110, "by_their_mass_alone": 16, "by_their_bonds_alone": 100, "in_the_pure_crystal": 33}}}, "lowest_resonance": {"frequency_THz": 1.5}, "the_guest's_neighbours": [{"to": "2 Ge", "distance_Å": 2.71, "stretching_constant_eV_per_Å2": 6.3}, {"to": "2 Ge", "distance_Å": 2.85, "stretching_constant_eV_per_Å2": 4.9}], "Si's_neighbours_in_the_pure_crystal": [{"to": "4 Ge", "distance_Å": 2.4, "stretching_constant_eV_per_Å2": 7.3}], "principal_stiffnesses_against_moving_that_atom_alone_eV_per_Å2": {"Y": [4.2, 6.9, 13.9], "Si in the pure crystal": [13.1, 13.1, 13.1]}}, "HSE06": {"mean_conductivity_at_300_K_without_free_carriers_W_per_m_K": {"pure": 133, "1e17 per cm³": 132, "1e18 per cm³": 120, "1e19 per cm³": 78.9, "1e20 per cm³": 33.5, "1e21 per cm³": 13.0}, "defects_per_cm3_that_lower_it_by": {"a tenth": 9.8e+17, "half": 1.7e+19}, "with_1e20_defects_per_cm3": {"fall_at_300_K_percent": 75, "added_thermal_resistivity_at_300_K_m_K_per_kW": 22, "conductivity_at_300_K_with_part_of_the_scattering_W_per_m_K": {"the change of mass alone": 79.9, "the change of the bonds alone": 37.9}, "other_conductivities_W_per_m_K": {"at 200 K": {"pure": 203, "with_defects": 47.6}, "at 400 K": {"pure": 99.5, "with_defects": 27.4}, "at 600 K": {"pure": 64.4, "with_defects": 21.1}, "with boundaries that limit free paths to 20 nm, at 300 K": {"pure": 10.7, "with_defects": 6.55}, "with boundaries that limit free paths to 100 nm, at 300 K": {"pure": 30.5, "with_defects": 11.3}, "with boundaries that limit free paths to 1000 nm, at 300 K": {"pure": 75.5, "with_defects": 16.7}}, "below_which_half_of_the_heat_is_carried_by_relaxation_times_at_300_K": {"frequency_THz": {"pure": 2.2}, "free_path_nm": {"pure": 810}}, "mean_scattering_rates_of_phonons_at_300_K_per_ns": {"0.5 THz": {"by_the_defects": 0.077, "by_their_mass_alone": 0.0068, "by_their_bonds_alone": 0.067, "in_the_pure_crystal": 0.68}, "1 THz": {"by_the_defects": 1.8, "by_their_mass_alone": 0.13, "by_their_bonds_alone": 1.2, "in_the_pure_crystal": 1.9}, "1.5 THz": {"by_the_defects": 80, "by_their_mass_alone": 0.86, "by_their_bonds_alone": 76, "in_the_pure_crystal": 2.6}, "2 THz": {"by_the_defects": 77, "by_their_mass_alone": 5.1, "by_their_bonds_alone": 87, "in_the_pure_crystal": 3.8}, "3 THz": {"by_the_defects": 130, "by_their_mass_alone": 36, "by_their_bonds_alone": 140, "in_the_pure_crystal": 22}, "4 THz": {"by_the_defects": 120, "by_their_mass_alone": 17, "by_their_bonds_alone": 100, "in_the_pure_crystal": 30}}}, "lowest_resonance": {"frequency_THz": 1.4}, "the_guest's_neighbours": [{"to": "2 Ge", "distance_Å": 2.71, "stretching_constant_eV_per_Å2": 6.2}, {"to": "2 Ge", "distance_Å": 2.86, "stretching_constant_eV_per_Å2": 4.8}], "Si's_neighbours_in_the_pure_crystal": [{"to": "4 Ge", "distance_Å": 2.4, "stretching_constant_eV_per_Å2": 7.7}], "principal_stiffnesses_against_moving_that_atom_alone_eV_per_Å2": {"Y": [4.4, 7.0, 13.4], "Si in the pure crystal": [13.5, 13.5, 13.5]}}, "PBEsol": {"no_result": "Relaxed in PBEsol with one k-point, it left r²SCAN's structure, so it was relaxed again with 4 symmetric ones. Its force constants, which have one k-point, then leave a distortion unstable, along which it gains under 1 meV with the symmetric ones. So that is probably the single k-point's doing, and no harmonic scattering rates can be given."}}, "agreement": "At 300 K, 1e20 of these defects per cm³ lower the mean conductivity by 75% in r²SCAN and 75% in HSE06. So the methods agree closely on the added resistivity, whose largest value is 1.02 times the smallest. Beside that of the Si that it replaces, the guest's mean stiffness is 36% lower in r²SCAN and 39% lower in HSE06. In r²SCAN and HSE06 the change of the bonds alone scatters more than that of mass. The lowest resonance is at 1.5 THz in r²SCAN and 1.4 THz in HSE06.", "structure": {"host": {"cell_in_Å": {"r²SCAN": {"a": 5.553}, "HSE06": {"a": 5.546}, "PBEsol": {"a": 5.56}}, "sites_in_r²SCAN": [["Ge", "4a", 0.0, 0.0, 0.0], ["Si", "4c", 0.25, 0.25, 0.25]], "starting_structure": "a calculated one from the Materials Project"}, "the_guest's_place_in_r²SCAN_as_fractions_of_the_cell": [0.25, 0.405, 0.25], "nearby_atoms_in_r²SCAN_in_Å_from_the_guest_with_x_along_a_and_y_in_the_plane_of_a_and_b": [["Y", 0.0, 0.0, 0.0], ["Ge", 1.83, 0.78, -1.83], ["Ge", -1.83, 0.78, 1.83], ["Ge", -1.33, -2.15, -1.33], ["Ge", 1.33, -2.15, 1.33], ["Si", 2.85, 1.93, 0.0], ["Si", 0.0, 1.93, -2.85], ["Si", -2.85, 1.93, 0.0], ["Si", 0.0, 1.93, 2.85], ["Ge", -1.37, 3.29, -1.37], ["Ge", 1.37, 3.29, 1.37], ["Si", -2.78, -0.91, -2.78], ["Si", 2.78, -0.91, 2.78], ["Si", 2.92, -0.97, -2.92], ["Si", -2.92, -0.97, 2.92]]}, "notes": {"on all the methods": ["These values are for this defect alone, spread at random, with no clusters or precipitates. The higher concentrations may be far more than the crystal can dissolve.", "A charged defect comes with free carriers or with other defects that balance its charge, and their own scattering is left out, as is any heat that carriers conduct. For a shallow dopant, the free carriers can scatter more than the dopant does.", "In r²SCAN the guest has moved 0.9 Å off the site of the Si that it replaces, so it isn't a plain substitution.", "Spin–orbit coupling is left out.", "In r²SCAN, the added resistivity at 1e20 per cm³ changes by 1.8% without the finest mesh of wavevectors, by relaxation times, and by under 0.1% if the second neighbours' own force constants come from the strain alone.", "The real material's atoms are disordered, which scatters phonons strongly. This ordered model conducts much better, so a defect lowers its conductivity by a larger share.", "The pure crystal's own force constants and scattering rates were calculated once beforehand, in 105 core-hours, which the runs below leave out.", "VASP prints its BRMIX warning once in a charged cell's first, rough run, since that starts from neutral atoms' density. That one is harmless."], "on r²SCAN": ["Its highest filled level lies only 0.32 eV below the lowest empty one of that spin. The force constants are sensitive to that gap, and phonons may also scatter by exciting the electrons, which is left out.", "Left free, it lost some of the symmetry of r²SCAN's structure in the small supercell, but gained only 8 meV by that. The single k-point lacks that symmetry too and is the likely cause, so it was relaxed again with the symmetry held, and that is the structure used."], "on HSE06": ["Left free, it lost some of the symmetry of r²SCAN's structure in the small supercell, but gained under 1 meV by that. The single k-point lacks that symmetry too and is the likely cause, so it was relaxed again with the symmetry held, and that is the structure used."]}, "run_times": ["r²SCAN relaxation in VASP, 3 runs (64 to 216 atoms): 418 to 1,052 s each on 32 vCPUs (AMD EPYC, Intel Xeon).", "r²SCAN relaxation in VASP (64 atoms): 56 s on 16 vCPUs (AMD EPYC).", "r²SCAN force constants in VASP (64 atoms): 1,388 s on 16 vCPUs (Intel Xeon).", "the change in the force constants, and the supercell's stability, 7 runs: 1 to 2 s each on 4 vCPUs (AMD EPYC, Intel Xeon).", "r²SCAN force constants in VASP, 11 runs (216 atoms): 721 to 2,112 s each on 32 vCPUs (AMD EPYC, Intel Xeon).", "the change in the force constants, matched between the supercells, 2 runs: 1 s each on 4 vCPUs (Intel Xeon).", "the T-matrix, and the Boltzmann equation in phono3py, 2 runs: 390 to 405 s each on 16 vCPUs (AMD EPYC).", "the scattering's phase shifts, for any resonances, 2 runs: 59 to 72 s each on 16 vCPUs (AMD EPYC, Intel Xeon).", "HSE06 relaxation in VASP, 2 runs (64 atoms): 388 to 693 s each on 16 vCPUs (AMD EPYC, Intel Xeon).", "HSE06 force constants in VASP, 2 runs (64 atoms): 746 to 3,077 s each on 16 vCPUs (AMD EPYC).", "PBEsol relaxation in VASP, 5 runs (64 atoms): 26 to 407 s each on 16 vCPUs (AMD EPYC, Intel Xeon).", "PBEsol force constants in VASP, 3 runs (64 atoms): 383 to 1,030 s each on 16 vCPUs (AMD EPYC, Intel Xeon).", "PBEsol relaxation in VASP, 4 runs (64 atoms): 160 to 525 s each on 32 vCPUs (AMD EPYC, Intel Xeon)."]}